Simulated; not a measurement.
{"formula": "La2Ir3Sn5", "space_group": "Cmc2_1", "property": "orbital make-up of the electronic states", "method": {"name": "r²SCAN, with Löwdin's projections of the states", "program": "our DFT code", "known_error": "In our tests on 61 crystals, our DFT code and VASP agreed within 0.05 eV on a centre and 1 point on a share nine times in ten, but another choice of orbitals often changes a share by 10 to 60% of itself, and typically moves a centre by 0.1 eV, or by 0.3 for an early metal's d and 0.7 for a metal's p."}, "notes": ["Our DFT code projects the states on free atoms' orbitals, made orthogonal by Löwdin's method, and our own script averages over energy, so counts and shares are approximate.", "A shell's centre is the mean energy of the middle 80% of its filled states, over all its element's atoms, and its marks are the means around their 10% and 90% points. Its count includes its share of the bonds, so a formally empty shell has one too.", "Energies are from the Fermi level, and states are counted down to −12 eV, or −17 for La 5d, Sn 5s and Sn 5p. A shell may have gaps between its marks, so its centre is a mean and needn't be a level. Weight in a distant band can pull a mark far out, and the centre too.", "Densities of states are of both spins, and are converged to about 5%, except beside narrow peaks and in dips. Those at the Fermi level are averaged over about 0.1 eV, so beside a steep edge they take in its tail.", "The rest of the states lies in shells that aren't named, such as most elements' outer s, or in no orbital, as between the atoms. Most metals' empty p shells aren't projected on, so their neighbours' counts and shares take in part of that weight.", "The d shell of La is wide enough to take in part of the neighbours' states, so its weight in the filled states and at the Fermi level can be too high.", "The f shell of La is empty in the free atom, so its count is mixed in from other states, and its weight in the filled states and at the Fermi level depends much on the projection.", "These states are calculated without spin–orbit coupling, which would split Ir 5d and Sn 5p."], "caution": "The crystal's structure or ground state is in some doubt; see the notes after the results.", "values": {"filled_shells": {"La 5d": {"electrons_per_atom": 2.3, "centre_eV": -2.72, "lower_mark_eV": -7.5, "upper_mark_eV": -0.4}, "La 4f": {"electrons_per_atom": 0.2, "centre_eV": -1.74, "lower_mark_eV": -4.5, "upper_mark_eV": -0.2}, "Ir 5d": {"electrons_per_atom": 8.1, "centre_eV": -2.49, "lower_mark_eV": -4.3, "upper_mark_eV": -1.0}, "Sn 5s": {"electrons_per_atom": 1.4, "centre_eV": -7.57, "lower_mark_eV": -9.6, "upper_mark_eV": -2.9}, "Sn 5p": {"electrons_per_atom": 2.5, "centre_eV": -3.19, "lower_mark_eV": -6.9, "upper_mark_eV": -0.6}}, "states_at_the_fermi_level_per_eV_per_atom": 0.53, "mean_states_per_eV_per_atom_in_ranges_from_the_fermi_level": {"−1.5 to 0 eV": 0.67, "−0.3 to 0 eV": 0.59, "0 to 0.3 eV": 0.38, "0 to 1.5 eV": 0.27}, "shares_at_the_fermi_level_percent": {"Sn 5p": 37, "Ir 5d": 25, "La 5d": 21, "Sn 5s": 5, "La 4f": 4, "the rest": 8}, "states_at_the_fermi_level_per_eV_per_atom_of_its_element": {"La 5d": 0.56, "La 4f": 0.094, "Ir 5d": 0.45, "Sn 5s": 0.056, "Sn 5p": 0.39}}, "structure": {"cell": {"a": 4.527, "b": 26.799, "c": 7.356}, "sites": [["La", "4a", 0, 0.0244, 0], ["La", "4a", 0, 0.3272, 0.0278], ["Ir", "4a", 0, 0.1068, 0.7462], ["Ir", "4a", 0, 0.2766, 0.5353], ["Ir", "4a", 0, 0.4484, 0.7828], ["Sn", "4a", 0, 0.0968, 0.3745], ["Sn", "4a", 0, 0.2059, 0.8264], ["Sn", "4a", 0, 0.2104, 0.2441], ["Sn", "4a", 0, 0.3779, 0.4962], ["Sn", "4a", 0, 0.4508, 0.1627]], "relaxed_in": "r²SCAN", "starting_structure": "a calculated one from the Alexandria database"}, "ground_state": {"method": "r²SCAN", "program": "our DFT code", "energy_above_hull_meV_per_atom": 0, "magnetic_order": "none"}, "notes_on_the_results": {"notes": ["Within 1.5 eV of the Fermi level the density of states, per eV and atom and averaged over about 0.1 eV, is highest (0.81) at −1.35 eV. Within 1.5 eV of the Fermi level it is lowest (0.15) at +1.05 eV.", "The remaining notes are on the crystal's structure and ground state.", "Learned potentials relaxed some other structures of this formula and put them higher, and DFT didn't calculate them, so one may still be lower."]}, "run_times": {"this_property": ["Our DFT code, r²SCAN single point with density of states (20 atoms, 320 k-points, 2,025-point k-mesh for the density of states): 13 min on 16 vCPUs (Intel Xeon)."]}}